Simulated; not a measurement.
{"formula": "RbFe2S3", "space_group": "Cmcm", "property": "electric field gradients and quadrupole couplings", "method": {"name": "r²SCAN", "program": "dft", "known_error": "In our tests on 74 crystals, none a known magnet or with a U, 83 quadrupole couplings lay typically 10% from the measured ones, but small ones can be far off, and in four salts with nearly degenerate d orbitals Fe's Mössbauer splittings were mostly 1.6 to 3 times too large."}, "notes": ["The gradients are for atoms at rest. Vzz is the tensor's principal value of largest size. A coupling is the size of eQVzz/h, for the isotope's tabulated quadrupole moment Q (Stone, IAEA, INDC(NDS)-0833, 2021). A site's number counts its element's sites in the structure's order.", "The gradients are those of the magnetic state, whose order, uneven filling of the orbitals or slight distortion can give a site a gradient or an asymmetry that the structure's symmetry forbids. Where it makes a site's atoms differ, the largest is given. An NQR line leaves out the hyperfine field of that order, which would split it.", "The remaining notes are on the crystal's structure and ground state.", "r²SCAN can choose the wrong magnetic order, or give one to a crystal that really has none."], "caution": "The crystal's structure or ground state is in some doubt; see the notes after the results.", "values": {"sites": {"Rb": {"Vzz_1e21_V_per_m2": 0.92, "asymmetry": 0.18, "Vzz_axis": "along b", "isotope": "87Rb", "quadrupole_coupling_size_MHz": 2.96, "highest_NQR_line_MHz": 1.49}, "Fe": {"Vzz_1e21_V_per_m2": 3.05, "asymmetry": 0.49}, "S1": {"Vzz_1e21_V_per_m2": -2.67, "asymmetry": 0.38, "isotope": "33S", "quadrupole_coupling_size_MHz": 4.48, "highest_NQR_line_MHz": 2.29}, "S2": {"Vzz_1e21_V_per_m2": -3.72, "asymmetry": 0.13, "isotope": "33S", "quadrupole_coupling_size_MHz": 6.24, "highest_NQR_line_MHz": 3.13}}}, "structure": {"cell": {"a": 9.218, "b": 11.472, "c": 5.496}, "sites": [["Rb", "4c", 0, 0.1707, 0.25], ["Fe", "8e", 0.3553, 0, 0], ["S", "4c", 0, 0.6134, 0.25], ["S", "8g", 0.2257, 0.8911, 0.25]], "relaxed_in": "r²SCAN", "starting_structure": "a measured one from the Crystallography Open Database"}, "ground_state": {"method": "r²SCAN", "program": "dft", "energy_above_hull_meV_per_atom": 0, "magnetic_order": "antiferromagnetic"}, "notes_on_the_results": {"notes": ["The remaining notes are on the crystal's structure and ground state.", "Without a U, the gap in r²SCAN of a compound with moments on an open d shell can be several times too narrow."]}, "run_times": {"this_property": ["r²SCAN single point with electric field gradients (24 atoms, 64 k-points, spin-polarised): 21 s on 16 vCPUs (AMD EPYC)."]}}